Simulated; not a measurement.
{"formula": "CaZn3Sn4O12", "space_group": "Im-3", "property": "orbital make-up of the electronic states", "method": {"name": "r²SCAN, with Löwdin's projections of the states", "program": "our DFT code", "known_error": "In our tests on 61 crystals, our DFT code and VASP agreed within 0.05 eV on a centre and 1 point on a share nine times in ten, but another choice of orbitals often changes a share by 10 to 60% of itself, and typically moves a centre by 0.1 eV, or by 0.3 for an early metal's d and 0.7 for a metal's p."}, "notes": ["Our DFT code projects the states on free atoms' orbitals, made orthogonal by Löwdin's method, and our own script averages over energy, so counts and shares are approximate.", "A shell's centre is the mean energy of the middle 80% of its filled states, over all its element's atoms, and its marks are the means around their 10% and 90% points. Its count includes its share of the bonds, so a formally empty shell has one too.", "What a shell has below the lowest energy that is counted, as in the 2s bands of N, O and F, is left out, so its count can be short.", "In our tests against measurement (in arXiv:1505.05245 and arXiv:2007.11150), r²SCAN put the d states of Zn and Cd 1.6 to 3.2 eV too high.", "Energies are from the valence-band top, and states are counted down to −12 eV, or −17 for Zn 3d and Sn 5s. A shell may have gaps between its marks, so its centre is a mean and needn't be a level. Weight in a distant band can pull a mark far out, and the centre too.", "The shares of the highest filled and the lowest empty state are means over any states that are degenerate with them. Those within 0.3 eV can differ, since a flatter band nearby can outweigh that state.", "The empty d shell of Ca is projected on for the shares, and not for the counts.", "The d shell of Ca is wide enough to take in part of the neighbours' states, so its weight in the filled states can be too high.", "These states are calculated without spin–orbit coupling, which would split Sn 5p.", "The remaining notes are on the crystal's structure and ground state.", "The gap of an oxide of Zn, Cd, In or tetravalent Sn in r²SCAN is often half the real one."], "caution": "Some of these results are doubtful; see the notes after them.", "values": {"filled_shells": {"Zn 3d": {"electrons_per_atom": 9.9, "centre_eV": -4.58, "lower_mark_eV": -5.3, "upper_mark_eV": -2.7}, "Sn 5s": {"electrons_per_atom": 0.6, "centre_eV": -6.76, "lower_mark_eV": -7.9, "upper_mark_eV": -4.1}, "Sn 5p": {"electrons_per_atom": 0.9, "centre_eV": -4.13, "lower_mark_eV": -6.0, "upper_mark_eV": -2.1}, "O 2p": {"electrons_per_atom": 5.2, "centre_eV": -2.43, "lower_mark_eV": -5.6, "upper_mark_eV": -0.5}}, "shares_within_0.3_eV_of_the_valence_band_top_percent": {"O 2p": 79, "Zn 3d": 17, "Sn 5p": 1, "the rest": 3}, "shares_within_0.3_eV_of_the_conduction_band_bottom_percent": {"Sn 5s": 35, "O 2p": 10, "Sn 5p": 1, "the rest": 54}, "shares_of_the_highest_filled_state_percent": {"O 2p": 79, "Zn 3d": 18, "the rest": 3}, "shares_of_the_lowest_empty_state_percent": {"Sn 5s": 36, "O 2p": 5, "the rest": 59}}, "structure": {"cell": {"a": 7.718}, "sites": [["Ca", "2a", 0, 0, 0], ["Zn", "6b", 0, 0.5, 0.5], ["Sn", "8c", 0.25, 0.25, 0.25], ["O", "24g", 0, 0.1765, 0.3051]], "relaxed_in": "r²SCAN", "starting_structure": "a calculated one from the Open Quantum Materials Database"}, "ground_state": {"method": "r²SCAN", "program": "our DFT code", "energy_above_hull_meV_per_atom": 73, "magnetic_order": "none"}, "notes_on_the_results": {"notes": ["The rest of the states lies in shells that aren't named, such as most elements' outer s, or in no orbital, as between the atoms. At the conduction-band bottom it is so large that the named shells are a poor description. Most metals' empty p shells aren't projected on, so their neighbours' counts and shares take in part of that weight."]}, "run_times": {"this_property": ["Our DFT code, r²SCAN single point with density of states, 2 runs (20 atoms, 5×5×5 k-mesh, 10×10×10 k-mesh for the density of states): 11 to 12 s each on 16 vCPUs (AMD EPYC).", "Of these, the runs added for the analysis of the shells (methods run: r²SCAN) used 3.2 vCPU-minutes.", "Of these, the runs added for the analysis of the band edges (methods run: r²SCAN) used 2.9 vCPU-minutes.", "A calculation may also rest on runs that weren't added for it."]}}